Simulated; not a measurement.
{"formula": "MnS3O9", "space_group": "Cc", "property": "Bader charges", "method": {"name": "r²SCAN+U (U = 1.7 eV on Mn), with Bader's analysis of the density", "program": "our DFT code", "known_error": "In our tests on over 100 crystals, our DFT code's and VASP's mean charges of an element differed by 0.01 e in the median, and by about 0.3 e at most, in perchlorates, where our DFT code's match a calculation with all the electrons."}, "notes": ["Sites are numbered by element in the order of the structure's list, and are given only where an element's atoms differ by 0.05 e or more.", "A Bader charge is not an oxidation state: in a salt it's usually smaller, and in an alloy it also counts how the atoms share the space.", "Our own script averages the atoms' charges, and gives any maximum of the density on a bond between two like atoms of a non-metal or metalloid to those atoms.", "The remaining notes are on the crystal's structure and ground state.", "In our tests on oxides of divalent Mn or Ni, the gap in r²SCAN with a U was mostly too narrow, by up to 1.8 eV.", "r²SCAN+U can choose the wrong magnetic order, or give one to a crystal that really has none."], "caution": "The crystal's structure or ground state is in some doubt; see the notes after the results.", "structure": {"cell": {"a": 15.583, "b": 7.318, "c": 9.073, "beta": 132.54}, "sites": [["Mn", "4a", 0, 0.2572, 0], ["S", "4a", 0.145, 0.4371, 0.8723], ["S", "4a", 0.2619, -0.0082, 0.8761], ["S", "4a", 0.3827, 0.436, 0.6676], ["O", "4a", 0.0468, 0.4455, 0.2202], ["O", "4a", 0.1232, 0.3341, 0.9813], ["O", "4a", 0.1415, 0.0675, 0.244], ["O", "4a", 0.2423, 0.4129, 0.5359], ["O", "4a", 0.1918, 0.3337, 0.806], ["O", "4a", 0.319, 0.0377, 0.3026], ["O", "4a", 0.4339, 0.3117, 0.8287], ["O", "4a", 0.4083, 0.3704, 0.2207], ["O", "4a", 0.3917, 0.3868, 0.5226]], "relaxed_in": "r²SCAN+U (U = 1.7 eV on Mn)", "starting_structure": "a calculated one from the Alexandria database"}, "values": {"mean_charges_e": {"Mn": 1.67, "S": 3.51, "O": -1.36}, "charges_of_unlike_sites_e": {"S1": 4.01, "S2": 2.52, "S3": 4.0, "O1": -1.41, "O2": -1.42, "O3": -1.29, "O4": -1.28, "O5": -1.35, "O6": -1.26, "O7": -1.36, "O8": -1.41, "O9": -1.42}, "mean_basin_volumes_Å3": {"Mn": 11.0, "S": 7.5, "O": 16.9}}, "ground_state": {"method": "r²SCAN+U", "program": "our DFT code", "energy_above_hull_meV_per_atom": 35, "magnetic_order": "antiferromagnetic"}, "notes_on_the_results": {"notes": ["The basins leave out 3% of the cell, where the density is under 0.001 electrons per bohr³.", "The remaining notes are on the crystal's structure and ground state.", "The crystal's relaxation moved far from the starting structure.", "Started from a learned potential's guess instead, DFT relaxes the crystal into another form, with space group Cc and 14.01 Å³ per atom, which is 11 meV per atom lower, and which the energy above the hull doesn't count."]}, "run_times": {"this_property": ["Our DFT code, r²SCAN+U single point with Bader charges (26 atoms, 100 k-points, spin-polarised): 86 s on 16 vCPUs (AMD EPYC)."]}}